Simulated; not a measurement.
{"formula": "Ca(OH)F", "space_group": "Pmn2_1", "property": "band gap", "method": {"name": "HSE06, without phonons or spin–orbit coupling, but for the values that name the coupling", "program": "dft"}, "values": {"band_gap_eV": 6.94, "gap_type": "direct", "valence_top_at": "Γ", "conduction_bottom_at": "Γ", "least_direct_gap_eV": 6.94, "band_gap_with_spin_orbit_eV": 6.94}, "structure": {"cell": {"a": 3.533, "b": 5.581, "c": 4.924}, "sites": [["Ca", "2a", 0, 0.2456, 0], ["O", "2a", 0, 0.8807, 0.2266], ["H", "2a", 0, 0.7798, 0.0661], ["F", "2a", 0, 0.5969, 0.7489]], "relaxed_in": "r²SCAN", "starting_structure": "a calculated one, made by putting other elements into a structure from the Materials Project or the Crystallography Open Database and relaxing it with the learned potential PET-OMat"}, "ground_state": {"method": "r²SCAN", "program": "dft", "energy_above_hull_meV_per_atom": 17, "band_gap_eV": 5.76, "magnetic_order": "none"}, "notes_on_the_results": {"notes": ["Spin–orbit coupling doesn't change the gap in r²SCAN on this structure, and so is taken not to change HSE06's."], "on_the_method": {"known_error": "In our tests on 19 crystals other than halides to which it gave over 6 eV, HSE06 missed the measured gap, mostly an edge of absorption, by 0.65 eV on average, and was usually too narrow."}}, "run_times": {"this_property": ["HSE06 single point with band energies (8 atoms, 54 k-points, bands at 6 k-points): 7 s on 16 vCPUs (AMD EPYC).", "r²SCAN+SOC single point with band energies (8 atoms, 90 k-points, with a search for the band edges over many further k-points): 11 s on 16 vCPUs (AMD EPYC).", "Together these used 4.8 vCPU-minutes.", "Of these, the runs added for a study of the band edges with spin–orbit coupling (methods run: r²SCAN+SOC) used 2.9 vCPU-minutes.", "A calculation may also rest on runs that weren't added for it."]}}